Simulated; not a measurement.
{"formula": "Ca2AgAu7", "space_group": "P-4m2", "property": "orbital make-up of the electronic states", "method": {"name": "r²SCAN, with Löwdin's projections of the states", "program": "our DFT code", "known_error": "In our tests on 61 crystals, our DFT code and VASP agreed within 0.05 eV on a centre and 1 point on a share nine times in ten, but another choice of orbitals often changes a share by 10 to 60% of itself, and typically moves a centre by 0.1 eV, or by 0.3 for an early metal's d and 0.7 for a metal's p."}, "notes": ["Our DFT code projects the states on free atoms' orbitals, made orthogonal by Löwdin's method, and our own script averages over energy, so counts and shares are approximate.", "A shell's centre is the mean energy of the middle 80% of its filled states, over all its element's atoms, and its marks are the means around their 10% and 90% points. Its count includes its share of the bonds, so a formally empty shell has one too.", "Energies are from the Fermi level, and states are counted down to −12 eV. A shell may have gaps between its marks, so its centre is a mean and needn't be a level. Weight in a distant band can pull a mark far out, and the centre too.", "Densities of states are of both spins, and are converged to about 5%, except beside narrow peaks and in dips. Those at the Fermi level are averaged over about 0.1 eV, so beside a steep edge they take in its tail.", "The empty d shell of Ca is projected on for the shares, and not for the counts.", "The d shell of Ca is wide enough to take in part of the neighbours' states, so its weight at the Fermi level can be too high.", "These states are calculated without spin–orbit coupling, which would split Au 5d."], "caution": "Some of these results are doubtful; see the notes after them.", "values": {"filled_shells": {"Ag 4d": {"electrons_per_atom": 9.9, "centre_eV": -4.68, "lower_mark_eV": -6.2, "upper_mark_eV": -3.1}, "Au 5d": {"electrons_per_atom": 9.8, "centre_eV": -4.53, "lower_mark_eV": -6.1, "upper_mark_eV": -2.8}}, "states_at_the_fermi_level_per_eV_per_atom": 0.4, "mean_states_per_eV_per_atom_in_ranges_from_the_fermi_level": {"−1.5 to 0 eV": 0.23, "−0.3 to 0 eV": 0.28, "0 to 0.3 eV": 0.43, "0 to 1.5 eV": 0.39}, "shares_at_the_fermi_level_percent": {"Ca 3d": 18, "Au 5d": 16, "Ag 4d": 2, "the rest": 65}, "states_at_the_fermi_level_per_eV_per_atom_of_its_element": {"Ca 3d": 0.36, "Ag 4d": 0.068, "Au 5d": 0.088}}, "structure": {"cell": {"a": 3.983, "c": 13.367}, "sites": [["Ca", "2g", 0, 0.5, 0.2515], ["Ag", "1a", 0, 0, 0], ["Au", "1b", 0.5, 0.5, 0], ["Au", "1c", 0.5, 0.5, 0.5], ["Au", "1d", 0, 0, 0.5], ["Au", "2g", 0, 0.5, 0.6509], ["Au", "2g", 0, 0.5, 0.8504]], "relaxed_in": "r²SCAN", "starting_structure": "a calculated one from the Alexandria database"}, "ground_state": {"method": "r²SCAN", "program": "our DFT code", "energy_above_hull_meV_per_atom": 61, "magnetic_order": "none"}, "notes_on_the_results": {"notes": ["Within 1.5 eV of the Fermi level the density of states, per eV and atom and averaged over about 0.1 eV, is highest (0.43) at +0.15 eV. Within 1.5 eV of the Fermi level it is lowest (0.18) at −0.50 eV.", "The rest of the states lies in shells that aren't named, such as most elements' outer s, or in no orbital, as between the atoms. At the Fermi level it is so large that the named shells are a poor description. Most metals' empty p shells aren't projected on, so their neighbours' counts and shares take in part of that weight."]}, "run_times": {"this_property": ["Our DFT code, r²SCAN single point with density of states, 2 runs (10 atoms, 243 k-points, 1,445-point k-mesh for the density of states): 43 to 46 s each on 16 vCPUs (Intel Xeon).", "Of these, the runs added for the analysis of the shells (methods run: r²SCAN) used 11 vCPU-minutes.", "Of these, the runs added for the analysis of the Fermi level (methods run: r²SCAN) used 12 vCPU-minutes.", "A calculation may also rest on runs that weren't added for it."]}}